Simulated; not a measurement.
{"formula": "EuZrS3", "space_group": "Pnma", "property": "altermagnetism and spin splitting", "method": {"name": "r²SCAN", "program": "dft", "known_error": "Its classing of a given order agreed with a second analysis for all 137 antiferromagnets in our tests, so it is as sure as the calculated order and structure."}, "notes": ["These values belong to the calculated collinear order, which may well not be the real one, and another order would have others.", "The remaining notes are on the crystal's structure and ground state.", "r²SCAN can make the volume of a compound of divalent Eu 5% too small.", "r²SCAN can choose the wrong magnetic order in a metal."], "caution": "Some of these results are doubtful; see the notes after them.", "structure": {"cell": {"a": 8.501, "b": 3.81, "c": 13.685}, "sites": [["Eu", "4c", 0.0638, 0.25, 0.1805], ["Zr", "4c", 0.3243, 0.25, 0.9463], ["S", "4c", 0.2024, 0.25, 0.7826], ["S", "4c", 0.341, 0.25, 0.5202], ["S", "4c", 0.4882, 0.25, 0.1081]], "relaxed_in": "r²SCAN", "starting_structure": "a measured one from the Crystallography Open Database"}, "values": {"is_altermagnet": false, "largest_spin_moment_within_a_sphere_μB": 6.75, "best_other_order_less_best_altermagnet_meV_per_magnetic_atom": -2.5}, "ground_state": {"method": "r²SCAN", "program": "dft", "energy_above_hull_meV_per_atom": 0, "magnetic_order": "antiferromagnetic", "kind_of_order_is_decided_in_this_method": false}, "notes_on_the_results": {"notes": ["In the calculated order, spins are parallel out to 4.66 Å, and opposed in all of the Eu–Eu pairs at 5.41 Å and in none at 6.02 Å. The real crystal's pattern can be another.", "It isn't an altermagnet, since an inversion takes one spin's atoms to the other's, which makes the two spins' bands the same at every k-point. Of the orders that were searched, the best altermagnet lies within 4 meV per Eu of it, which is too close to rank. That compares the best order of each sort on the structure and k-points of the search's rougher runs, and so leaves out what each gains by relaxing.", "The remaining notes are on the crystal's structure and ground state.", "The magnetic order is undecided, since the lowest states are too close to rank with confidence.", "r²SCAN puts europium's filled 4f states too high, which often closes a gap. In that functional the crystal's electrons nearly fill whole bands, so the real one may well be a semiconductor."]}}